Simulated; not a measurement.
{"formula": "SrRu2SiP", "space_group": "I4mm", "property": "surface energy and work function", "of": {"face": "(1 0 1)", "terminations": ["P, with Ru at 0.39 Å beneath it as cut", "Si, with Ru at 0.41 Å beneath it as cut"]}, "method": {"name": "r²SCAN on a slab", "program": "dft", "known_error": "In our r²SCAN tests, work functions were 0.2 eV too low on average and up to 0.7 (37 faces of 16 crystals), and five elements' mean surface energies within 21% of measurement; compounds' are untested."}, "notes": ["The surface stress is rough: in our test on one face of a metal, it went from 0.8 to 1.9 N/m with the mesh and the thickness.", "The slab's two sides differ, so its energy and stress are their means, and any pair of numbers is in the order of the terminations.", "The slab is bare and stoichiometric. A learned potential (PET-OMat) chose its cut and starting positions, from which r²SCAN relaxed it, with its middle held. A reconstruction may have been missed, and no other thickness was tried."], "caution": "Some of these results are doubtful; see the notes after them.", "values": {"mean_surface_energy_J_per_m2": 1.72, "work_function_eV": [4.34, 4.58], "mean_tensile_surface_stress_averaged_over_directions_N_per_m": 0.9, "outer_atoms_move_out_from_slab_middle_A": [{"P": -0.07}, {"Si": -0.02}]}, "structure": {"cell": {"a": 4.141, "c": 10.506}, "sites": [["Sr", "2a", 0, 0, 0], ["Ru", "4b", 0, 0.5, 0.2454], ["Si", "2a", 0, 0, 0.3518], ["P", "2a", 0, 0, 0.6455]], "relaxed_in": "r²SCAN", "starting_structure": "a guess, made by putting other elements into another crystal's structure, and relaxing or resizing it with learned potentials", "slab": {"atoms": 20, "thickness_A": 15.4, "surface_cell": {"a": 4.14, "b": 6.01, "gamma": 110.1}}}, "ground_state": {"method": "r²SCAN", "program": "dft", "energy_above_hull_meV_per_atom": 5, "magnetic_order": "none"}, "notes_on_the_results": {"notes": ["Those differ slightly, which adds to the error of any difference between the runs, and can by itself fail a check.", "The cut breaks 8.6 Ru–Ru (2.93 Å), 8.6 Sr–P (3.30 Å), 8.6 Sr–Si (3.32 Å), 4.3 Ru–P (2.32 Å) and 4.3 Ru–Si (2.35 Å) bonds per nm², for the two new faces together.", "Another cut of this face gives 1.85 J/m², as the mean of its two sides."]}, "run_times": {"this_property": ["The learned potential PET-OMat, first guess at the structure, which DFT may not use (5 atoms): 11 s on 4 vCPUs (AMD EPYC).", "The learned potential PET-OMat, screening and relaxations of candidate slabs, 3 runs (at most 112 atoms): from 43 s (1 face) to 3.2 min (12 faces) on 16 vCPUs, summing to 4.9 min.", "r²SCAN relaxation in a fixed cell, 4 runs (cell with vacuum): from 14 s (15 atoms, 81 k-points, 5 steps) to 56 s (40 atoms, 30 k-points, 5 steps) on 16 vCPUs (AMD EPYC), summing to 2.5 min.", "r²SCAN single point, 4 runs: from 86 s (5 atoms, 2,548 k-points) to 2.4 min (5 atoms, 2,450 k-points) on 4 vCPUs (Intel Xeon), summing to 7.2 min.", "r²SCAN single point, 5 runs: from 30 s (20 atoms, 196 k-points, cell with vacuum) to 2.5 min (40 atoms, 63 k-points, cell with vacuum) on 16 vCPUs, summing to 6.7 min.", "r²SCAN relaxation in a fixed cell (30 atoms, 49 k-points, cell with vacuum, 4 steps): 5.2 min on 16 vCPUs (Intel Xeon).", "r²SCAN single point (30 atoms, 100 k-points, cell with vacuum): 2.8 min on 16 vCPUs (Intel Xeon).", "Together these used 6.4 vCPU-hours.", "These runs were for 5 cuts of its faces together."]}}